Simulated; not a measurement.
{"formula": "Ag5Au4Sn", "space_group": "C2/m", "property": "optical response and colour of a metal", "method": {"name": "r²SCAN", "program": "dft", "known_error": "In our tests on 21 metals, its reflectance near 633 nm missed the measured one by 4 percentage points in the median, but by 19 to 28 in copper, TiN and AuAl₂, and in an earlier test by 38 in VN."}, "notes": ["The spectrum is that of independent particles, without local fields or spin–orbit coupling. The free electrons' damping isn't calculated, but taken as 0.1 eV. The transitions between bands are smeared by 0.1 eV, and their lifetimes, which would smooth peaks and dips, are left out.", "A reflectance is a flat surface's at normal incidence, and the colour is that of its mirror reflection in daylight. They and ε are means over polarisations. The film is free-standing and has that mean ε, and the sunlight is AM1.5G. The sphere is far smaller than the wavelength, and a value for a range is a mean over photon energy.", "r²SCAN puts the filled d bands of Ag and Au too high, so any transitions from them begin too low, in a true metal by some tenths of an eV.", "The lowest plasmon is taken as the first energy at which ε₁ rises through zero with an ε₂ under 2, or under 5 if that zero is sharp."], "caution": "The crystal's structure or ground state is in some doubt; see the notes after the results.", "structure": {"cell": {"a": 15.239, "b": 3.015, "c": 8.153, "beta": 105.59}, "sites": [["Ag", "2a", 0, 0, 0], ["Ag", "4i", 0.2007, 0, 0.1011], ["Ag", "4i", 0.3975, 0, 0.7049], ["Au", "4i", 0.2018, 0, 0.6017], ["Au", "4i", 0.3986, 0, 0.1892], ["Sn", "2c", 0, 0, 0.5]], "relaxed_in": "r²SCAN", "starting_structure": "a calculated one from the Alexandria database"}, "values": {"unscreened_plasma_energy_of_free_electrons_eV": 7.01, "least_unscreened_plasma_energy_over_polarisations_eV": 6.38, "polarisation_of_plasmon_and_onset": "in the direction in which the crystal conducts best", "lowest_plasmon_eV": null, "interband_onset_eV": null, "reflectance_percent": {"450 nm": 61, "550 nm": 74, "633 nm": 79, "650 nm": 80}, "permittivity_at_633_nm": {"ε1": -16, "ε2": 9.5}, "interband_ε2": {"0.5 eV": 98, "0.75 eV": 51, "1 eV": 33, "1.25 eV": 22, "1.5 eV": 12, "2 eV": 8.6, "3 eV": 6.3, "5 eV": 4.1}, "plasmonic_quality_−ε1/ε2_at_633_nm": 1.7, "colour_CIELAB": {"L*": 89, "a*": 0, "b*": 10, "C*": 10}, "sunlight_absorbed_by_an_opaque_piece_percent": 21, "daylight_through_a_10_nm_film_percent": 37, "width_of_hyperbolic_range_eV": 0.0, "absorption_of_a_small_sphere_in_water_um2_per_um3": {"400 to 700 nm": 26, "700 to 1350 nm": 2.0}, "mean_interband_ε2_from_800_to_2500_nm": 38}, "ground_state": {"method": "r²SCAN", "program": "dft", "energy_above_hull_meV_per_atom": 66, "magnetic_order": "none"}, "notes_on_the_results": {"notes": ["The free electrons' plasma energy is 7.01 eV (7.5 along b, 7.1 nearly perpendicular to the ab plane and 6.4 at 5° from a). The plasmon is given for light polarised in the direction in which the crystal conducts best. That polarisation's ε₁ first rises through zero at 7.51 eV, but with an ε₂ of 2.8 that is too damped to count as a plasmon. With such a loss a zero counts only if its width is under a fifth of its energy, and this one's width is more than that energy. That polarisation has no plasmon up to 23 eV.", "For light polarised in the direction in which the crystal conducts best, the ε₂ of the transitions between bands is already over 1 at 0.3 eV, the lowest energy that is looked at, so no onset is given.", "At 633 nm, depending on the polarisation, the reflectance runs from 76 to 81%, a contrast of 5 points.", "The absorption of a small sphere of it in water has no strong, clear peak between 0.5 and 5 eV, but rises to 95 μm² per μm³ by 5 eV. The sphere's plasmon needs ε₁ near −3.5 and a small ε₂.", "From 7.52 eV to 8 eV, the highest that is looked at, ε₁ is negative for one polarisation and positive for another. But to count as hyperbolic it has to be larger in size than ε₂ in both, and no such range is 0.05 eV wide. Within that stretch it comes nearest at 7.75 eV, where ε is −0.08 + 2.8i at 48° from a and 0.08 + 2.7i along b.", "The remaining notes are on the crystal's structure and ground state.", "Another structure of this formula, one from Alexandria in space group P-1, lies 36 meV per atom below the crystal."]}, "run_times": {"this_property": ["r²SCAN single point with independent-particle optics (10 atoms, 405 k-points, 149 bands, k·p interpolation between the k-points): 74 s on 16 vCPUs (Intel Xeon)."]}}